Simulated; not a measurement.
{"formula": "HfPdSn", "space_group": "F-43m", "property": "relaxed structure and ground state", "method": {"name": "OFR2", "program": "VASP 6.6.1", "in_general": "The crystal is relaxed with density functional theory in VASP, a plane-wave PAW code, using OFR2, a meta-GGA functional that takes the density's Laplacian in place of the orbitals' kinetic energy, with spin. DFT starts from a learned potential's guess (PET-MAD or PET-OMat) where that lies near the starting structure, and from the starting structure too where the guess goes far. A few collinear magnetic orders are tried wherever a moment survives, and the relaxation keeps the starting symmetry unless such an order lowers it. All this is at 0 K, for perfectly ordered crystals, without zero-point energy, spin–orbit coupling, a Hubbard U or long-range dispersion forces. VASP gives the energies, forces and stresses, and our own optimiser moves the atoms and the cell, with the stress corrected for the finite cutoff. In our tests 14 of 17 magnets with up to four atoms gave a result, for 4 to 38 core-hours each, and most larger ones hadn't after three hours on 16 CPUs. Its stress missed its energy's slope by enough to move the volumes of elemental H, Mn and Fe by 4 to 5%, and its forces on Zr were noisy by up to 0.08 eV/Å. Two elements that it doesn't take here converged in it to energies that seem too low by over 0.1 eV per atom, and a compound could do the same.", "caveats": ["In our tests this functional took one or more elements, which it isn't run on, to energies that seem too low by over 0.1 eV per atom. A compound could do the same."]}, "values": {"volume_Å3_per_atom": 20.7, "density_g_per_cm3": 10.79, "formation_energy_eV_per_atom": -0.763, "band_gap_eV": 0.47, "least_direct_gap_eV": 1.44, "magnetic_order": "none"}, "structure": {"cell": {"a": 6.286}, "sites": [["Hf", "4a", 0, 0, 0], ["Pd", "4c", 0.25, 0.25, 0.25], ["Sn", "4b", 0.5, 0.5, 0.5]], "relaxed_in": "OFR2", "starting_structure": "a measured one from the Crystallography Open Database", "before_relaxation": {"space_group": "F-43m", "cell": {"a": 6.299}, "sites": [["Hf", "4a", 0, 0, 0], ["Pd", "4c", 0.25, 0.25, 0.25], ["Sn", "4b", 0.5, 0.5, 0.5]]}}, "measured": ["Measured at an unlisted temperature: a = 6.299 Å (Marazza et al., Journal of the Less-Common Metals 39, 341, 1975; COD 1527754). The relaxed volume is 0.6% smaller."], "notes_on_the_results": {"notes": ["Relaxed HfPdSn: space group F-43m, 3 atoms in the primitive cell, 20.70 Å³ per atom, 10.79 g/cm³", "Neighbours: Hf has 4 Pd at 2.72 Å and 6 Sn at 3.14 Å. Pd has 4 Hf at 2.72 Å and 4 Sn at 2.72 Å. Sn has 4 Pd at 2.72 Å and 6 Hf at 3.14 Å.", "Formation energy: −0.763 eV per atom, from hcp Hf (space group P6_3/mmc), fcc Pd (space group Fm-3m, ferromagnetic in OFR2, unlike the real metal) and grey Sn (space group Fd-3m).", "Magnetism: no moments survive from a start with parallel spins.", "Band gap (OFR2): 0.47 eV, indirect, from Γ to X. The least direct gap is 1.44 eV, at X."]}, "run_times": {"this_calculation": ["VASP, OFR2 single point, 3 runs (3 atoms): from 27 s (4×4×4 k-mesh, spin-polarised, light settings) to 1.8 min (8×8×8 k-mesh) on 4 vCPUs, summing to 3.9 min.", "The learned potential PET-OMat, finite-difference Hessian to precondition DFT's relaxation (3 atoms): 8 s on 4 vCPUs (AMD EPYC).", "VASP, OFR2 relaxation (3 atoms, 6×6×6 k-mesh, 3 steps): 1.8 min on 4 vCPUs (Intel Xeon).", "VASP, OFR2 single point with band energies (3 atoms, 7×7×7 k-mesh, bands at 78 k-points): 75 s on 4 vCPUs (Intel Xeon).", "Together these used 28 vCPU-minutes."]}}